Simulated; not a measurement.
{"formula": "SrCa2PbCl8", "space_group": "P2/m", "property": "relaxed structure and formation energy", "method": {"name": "r²SCAN+rVV10", "program": "dft"}, "notes": ["A learned potential took the relaxation's first steps, and DFT finished it. No distortion of lower symmetry was looked for, except any that an order of spins or orbitals brings, so the crystal may be unstable against one.", "The values with spin–orbit coupling rest on a further run, with no atom moved. All the others leave it out. In our tests on four compounds of Pb, formation energies lay 0.12 eV per atom below measured enthalpies on average without the coupling, and 0.03 below with it.", "The hull is built from a list of measured and predicted phases of these elements, in the same method. Most of those were relaxed by a learned potential and then loosely by DFT, which in a few left the potential's cell as it was.", "Without spin–orbit coupling, which lowers free atoms of Tl, Pb, Bi and Po, the cohesive energy is too high.", "A label such as Cl1 counts that element's sites, in the structure's order.", "Our list of phases has no other structure of this formula, so none was compared.", "Without spin–orbit coupling, the gap in r²SCAN+rVV10 of a halide of Tl or Pb is typically about 10% too narrow.", "With spin–orbit coupling a gap in r²SCAN+rVV10 is usually too narrow, so it needn't be nearer the real one than the gap without."], "values": {"formation_energy_eV_per_atom": -2.455, "energy_above_hull_meV_per_atom": 48, "cohesive_energy_eV_per_atom": 4.12, "band_gap_eV": 4.78, "gap_is_direct": false, "least_direct_gap_eV": 4.91, "density_g_per_cm3": 3.09, "volume_Å3_per_atom": 29.52, "magnetic_order": "none", "formation_energy_with_spin_orbit_eV_per_atom": -2.429, "band_gap_with_spin_orbit_eV": 3.91, "least_direct_gap_with_spin_orbit_eV": 3.98, "dimensions_of_bonding": 3, "is_polar": false, "nearest_neighbours_Å": {"Ca–Cl": 2.72, "Sr–Cl": 2.86, "Pb–Cl": 2.87}, "neighbours": {"Sr": "6 Cl (4 at 2.86 and 2 at 2.89 Å) [SrCl₆ octahedron, angles 84 to 96°]", "Ca": "6 Cl (2 at 2.72 and 4 at 2.76 Å) [CaCl₆ octahedron, angles 79 to 101°]", "Pb": "6 Cl (4 at 2.87 and 2 at 2.89 Å) [PbCl₆ octahedron, angles 84 to 96°]", "Cl1": "2 Ca at 2.76 Å and 1 Sr at 2.89 Å", "Cl2": "2 Ca at 2.76 Å and 1 Pb at 2.89 Å", "Cl3": "1 Ca at 2.72 Å, 1 Sr at 2.86 Å and 1 Pb at 2.87 Å"}, "lowest_mixture_of_other_formulas": [{"formula": "CaCl2", "space_group": "Pbca", "share_of_atoms": 0.5, "formation_energy_eV_per_atom": -2.808, "structure_is_by_analogy": true}, {"formula": "PbCl2", "space_group": "Pnma", "share_of_atoms": 0.25, "formation_energy_eV_per_atom": -1.464, "structure_is_from": "the Materials Project"}, {"formula": "SrCl2", "space_group": "Pnma", "share_of_atoms": 0.25, "formation_energy_eV_per_atom": -2.932, "structure_is_by_analogy": true}], "energy_above_that_mixture_meV_per_atom": 48}, "structure": {"cell": {"a": 6.342, "b": 8.51, "c": 6.564, "beta": 90.19}, "sites": [["Sr", "1a", 0, 0, 0], ["Ca", "2l", 0.5, 0.2501, 0.5], ["Pb", "1b", 0, 0.5, 0], ["Cl", "2m", 0.2678, 0, 0.6449], ["Cl", "2n", 0.2666, 0.5, 0.6432], ["Cl", "4o", 0.2551, 0.2494, 0.1589]], "relaxed_in": "r²SCAN+rVV10", "before_relaxation": {"source": "a calculated one from the Alexandria database", "space_group": "P2/m", "cell": {"a": 6.513, "b": 8.65, "c": 6.697, "beta": 90.01}, "sites": [["Sr", "1a", 0, 0, 0], ["Ca", "2l", 0.5, 0.2497, 0.5], ["Pb", "1b", 0, 0.5, 0], ["Cl", "2m", 0.2882, 0, 0.6642], ["Cl", "2n", 0.2879, 0.5, 0.6629], ["Cl", "4o", 0.2322, 0.2492, 0.1797]]}}, "notes_on_the_results": {"notes": ["Through its 6 Cl, Sr shares edges with 2 Pb, and corners with 8 Ca. Through its 6 Cl, Ca shares edges with 2 Ca, and corners with 4 Sr and 4 Pb. Through its 6 Cl, Pb shares edges with 2 Sr, and corners with 8 Ca.", "The formation energy is relative to fcc Sr (ferromagnetic in r²SCAN+rVV10, unlike the real metal; the moments lower that metal by about 8 meV per Sr atom), fcc Ca, fcc Pb and Cl₂ molecules.", "The CaCl₂ in the mixture lies 10 meV per atom below a measured form, which is in space group Pnnm (COD 1011280).", "The SrCl₂ in the mixture lies 9 meV per atom below a measured form, which is in space group Fm-3m (COD 1541509).", "No moments survive from a start with parallel spins.", "The band gap is indirect, from the zone-boundary point k = (0.5, 0.5, 0) to the zone-boundary point k = (0, 0, 0.5). The least direct gap lies at the zone-boundary point k = (0.5, 0.5, 0). Here k is in the reciprocal axes of the conventional cell."], "on_the_method": {"known_error": "On compounds with a large volume per atom in our tests, it missed measured formation enthalpies by 0.06 eV per atom and volumes by 1.7% on average. Its competing phases and elements may have used any of our builds. Put on one zero, their energies agreed within 0.13 meV per atom in nine of ten, but about one magnetic run in fifty ended in another state."}}, "run_times": {"relaxation_and_ground_state": ["The learned potential PET-MAD, first guess at the structure, which DFT may not use (12 atoms): 13 s on 4 vCPUs (AMD EPYC).", "r²SCAN+rVV10 single point, 2 runs (12 atoms): 19 s (3×3×3 k-mesh) and 23 s (36 k-points, spin-polarised) on 4 vCPUs (Intel Xeon).", "r²SCAN+rVV10 single point (12 atoms, 108 k-points): 10 s on 16 vCPUs (Intel Xeon).", "r²SCAN+rVV10 relaxation (12 atoms, 36 k-points, 6 steps): 8 s on 16 vCPUs (Intel Xeon).", "r²SCAN+rVV10 single point with band energies, 2 runs (12 atoms, 36 k-points): 8 s (bands at 53 k-points) and 13 s (bands at 89 k-points) on 16 vCPUs (Intel Xeon).", "r²SCAN+rVV10 single point with band energies (12 atoms, 36 k-points, bands at 10 k-points): 16 s on 4 vCPUs (Intel Xeon).", "r²SCAN+rVV10+SOC single point with band energies, 2 runs (12 atoms, 3×3×3 k-mesh): 15 s (bands at 13 k-points) and 18 s (with a search for the band edges over many further k-points) on 16 vCPUs (Intel Xeon).", "Together these used 24 vCPU-minutes."]}}